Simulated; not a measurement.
{"formula": "Zr2TiZn", "space_group": "P4/mmm", "property": "magnetic ground state among collinear orders", "method": {"name": "r²SCAN", "program": "dft", "known_error": "On metals with no moment on V to Ni or in an f shell in our tests, it told rightly whether a magnet has a net moment or is an antiferromagnet in 4 of 7, gave moments to 7 of 18 that have no magnetic order, and made weak magnets' moments several times too large. Its competing phases and elements may have used any of our builds. Put on one zero, their energies agreed within 0.13 meV per atom in nine of ten, but about one magnetic run in fifty ended in another state."}, "notes": ["The moments are spins alone, and a site's is that within a sphere whose radius is about 0.4 of its atom's shortest bond.", "r²SCAN can give a metal moments that are too large, or that the real one lacks, and can choose the wrong order."], "caution": "Some of these results are doubtful; see the notes after them.", "values": {"magnetic_order": "antiferromagnetic", "kind_of_order_is_decided_in_this_method": true, "net_moment_μB_per_formula_unit": 0.0, "site_moments_μB": {"Ti": [0.92, -0.92]}, "list_of_orders": [{"order": "the ground state's order (spins opposed in none of the Ti–Ti pairs at 4.14 Å and half at 4.28 Å)", "energy_meV_per_magnetic_atom": -32}, {"order": "no moments", "energy_meV_per_magnetic_atom": 0}, {"order": "spins opposed in all of the Ti–Ti pairs at 4.14 Å and none at 4.28 Å (0.7 μB on Ti)", "energy_meV_per_magnetic_atom": 1.4}, {"order": "spins opposed in all of the Ti–Ti pairs at 4.14 Å and none at 4.28 Å (0.4 μB on Ti)", "energy_meV_per_magnetic_atom": 3.9}]}, "structure": {"cell": {"a": 4.304, "c": 4.139}, "sites": [["Zr", "2e", 0, 0.5, 0.5], ["Ti", "1a", 0, 0, 0], ["Zn", "1c", 0.5, 0.5, 0]], "relaxed_in": "r²SCAN", "starting_structure": "a calculated one from the Alexandria database"}, "ground_state": {"method": "r²SCAN", "program": "dft", "energy_above_hull_meV_per_atom": 52}, "notes_on_the_results": {"notes": ["By their coarse meshes of k-points, the list's energies can be several meV off.", "Spins are parallel out to 4.14 Å, and opposed in half of the Ti–Ti pairs at 4.30 Å and in half at 5.97 Å. The spins form alternating (100) layers, 4.3 Å apart.", "This is the lowest state found from ten collinear starts. The list's distances and energies, per Ti, are from rougher runs with fewer k-points, on the structure relaxed from parallel spins. With the two compared states relaxed and with the full k-points, this state lies 36 meV per Ti below the state without moments."]}}